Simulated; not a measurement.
{"formula": "C16H16N2O4Se", "space_group": "C2/c", "property": "electric field gradients and quadrupole couplings", "method": {"name": "r²SCAN+rVV10", "program": "dft", "known_error": "In our tests on 74 crystals, 83 quadrupole couplings of various elements lay typically 10% from the measured ones, and within 25% four times in five, though small ones can be far off."}, "notes": ["The gradients are for atoms at rest. Vzz is the tensor's principal value of largest size. A coupling is the size of eQVzz/h, for the isotope's tabulated quadrupole moment Q (Stone, IAEA, INDC(NDS)-0833, 2021). A site's number counts its element's sites in the structure's order.", "Our tests had no ²H, and no ¹⁴N in a molecule. Where water or a CH₃, NH₃ or NH₄ group turns, a measured coupling is an average, and can be far smaller.", "The remaining notes are on the crystal's structure and ground state.", "The gap in r²SCAN+rVV10 is typically 20 to 30% too narrow, by our tests."], "structure": {"cell": {"a": 15.914, "b": 10.228, "c": 9.048, "beta": 93.73}, "sites": [["C", "8f", 0.0218, 0.0459, 0.4655], ["C", "8f", 0.0729, 0.4409, 0.6694], ["C", "8f", 0.0869, 0.0202, 0.364], ["C", "8f", 0.114, 0.1059, 0.8291], ["C", "8f", 0.1242, 0.1254, 0.2937], ["C", "8f", 0.1336, 0.5007, 0.0668], ["C", "8f", 0.174, 0.1204, 0.7269], ["C", "8f", 0.184, 0.1019, 0.1925], ["H", "8f", 0.0083, 0.1488, 0.4824], ["H", "8f", 0.0338, 0.3691, 0.6073], ["H", "8f", 0.09, 0.1921, 0.8816], ["H", "8f", 0.1079, 0.392, 0.7613], ["H", "8f", 0.1066, 0.225, 0.3182], ["H", "8f", 0.1953, 0.2162, 0.6938], ["H", "8f", 0.2124, 0.1812, 0.1337], ["H", "8f", 0.2295, 0.4503, 0.4482], ["O", "8f", 0.1331, 0.3854, 0.0299], ["O", "8f", 0.1865, 0.4113, 0.5242], ["N", "8f", 0.2087, 0.0187, 0.6599], ["Se", "4e", 0, 0.4277, 0.25]], "relaxed_in": "r²SCAN+rVV10", "starting_structure": "a measured one from the Crystallography Open Database"}, "values": {"sites": {"C1": {"Vzz_1e21_V_per_m2": 2.84, "asymmetry": 0.47}, "C2": {"Vzz_1e21_V_per_m2": 2.12, "asymmetry": 0.33}, "C3": {"Vzz_1e21_V_per_m2": 3.54, "asymmetry": 0.22}, "C4": {"Vzz_1e21_V_per_m2": 2.82, "asymmetry": 0.07}, "C5": {"Vzz_1e21_V_per_m2": 3.06, "asymmetry": 0.1}, "C6": {"Vzz_1e21_V_per_m2": 3.79, "asymmetry": 0.61}, "C7": {"Vzz_1e21_V_per_m2": 3.09, "asymmetry": 0.77}, "C8": {"Vzz_1e21_V_per_m2": 3.21, "asymmetry": 0.72}, "H1": {"Vzz_1e21_V_per_m2": 2.81, "asymmetry": 0.08, "isotope": "2H", "quadrupole_coupling_size_MHz": 0.194, "highest_NQR_line_MHz": 0.15}, "H2": {"Vzz_1e21_V_per_m2": 2.75, "asymmetry": 0.03, "isotope": "2H", "quadrupole_coupling_size_MHz": 0.19, "highest_NQR_line_MHz": 0.144}, "H3": {"Vzz_1e21_V_per_m2": 2.83, "asymmetry": 0.08, "isotope": "2H", "quadrupole_coupling_size_MHz": 0.196, "highest_NQR_line_MHz": 0.151}, "H4": {"Vzz_1e21_V_per_m2": 2.69, "asymmetry": 0.03, "isotope": "2H", "quadrupole_coupling_size_MHz": 0.186, "highest_NQR_line_MHz": 0.141}, "H5": {"Vzz_1e21_V_per_m2": 2.79, "asymmetry": 0.07, "isotope": "2H", "quadrupole_coupling_size_MHz": 0.193, "highest_NQR_line_MHz": 0.148}, "H6": {"Vzz_1e21_V_per_m2": 2.73, "asymmetry": 0.08, "isotope": "2H", "quadrupole_coupling_size_MHz": 0.189, "highest_NQR_line_MHz": 0.146}, "H7": {"Vzz_1e21_V_per_m2": 2.77, "asymmetry": 0.06, "isotope": "2H", "quadrupole_coupling_size_MHz": 0.191, "highest_NQR_line_MHz": 0.146}, "H8": {"Vzz_1e21_V_per_m2": 0.97, "asymmetry": 0.32, "isotope": "2H", "quadrupole_coupling_size_MHz": 0.067, "highest_NQR_line_MHz": 0.055}, "O1": {"Vzz_1e21_V_per_m2": -14.4, "asymmetry": 0.13, "isotope": "17O", "quadrupole_coupling_size_MHz": 8.91, "highest_NQR_line_MHz": 2.66}, "O2": {"Vzz_1e21_V_per_m2": 11.7, "asymmetry": 0.06, "isotope": "17O", "quadrupole_coupling_size_MHz": 7.27, "highest_NQR_line_MHz": 2.18}, "N": {"Vzz_1e21_V_per_m2": -7.29, "asymmetry": 0.15, "Vzz_axis": "towards a neighbouring H", "isotope": "14N", "quadrupole_coupling_size_MHz": 3.61, "highest_NQR_line_MHz": 2.84}, "Se": {"Vzz_1e21_V_per_m2": -62.4, "asymmetry": 0.44}}}, "ground_state": {"method": "r²SCAN+rVV10", "program": "dft", "energy_above_hull_meV_per_atom": 200, "magnetic_order": "none"}, "notes_on_the_results": {"notes": ["By Löwdin's projections, N's p orbital along the axis of Vzz holds 1.51 electrons, and the two across it 1.19 each on average. These counts move charge from anions to cations, so they compare only between sites with like neighbours, and to about 0.03 electron. In our tests such counts followed large changes of a gradient, but not always those of about 10%.", "The remaining notes are on the crystal's structure and ground state.", "Its volume ends 7% smaller than in the measured structure from which it began. The calculation leaves out thermal and zero-point expansion."]}, "run_times": {"this_property": ["r²SCAN+rVV10 single point with electric field gradients (78 atoms, 60 k-points): 20 s on 16 vCPUs (AMD EPYC).", "r²SCAN+rVV10 single point (78 atoms, 60 k-points): 28 s on 16 vCPUs (AMD EPYC).", "Together these used 13 vCPU-minutes."]}}